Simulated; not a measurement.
{"formula": "NpAu2Si2", "space_group": "I4/mmm", "property": "surface energy and work function", "of": {"face": "(1 0 1)", "termination": "half a plane of Np, with Au at 0.99 Å beneath it as cut"}, "method": {"name": "r²SCAN on a slab", "program": "dft", "known_error": "In our r²SCAN tests on four faces of Fe and Ni, work functions were 0.25 to 1.0 eV too low, and Fe's mean surface energy matched measurement; other magnets' are untested."}, "notes": ["The slab was started in the crystal's magnetic order, and no other was tried at the face.", "Its f electrons can settle in other orbitals than the crystal's, which isn't checked directly. In our tests that moved a metal's surface energy by about 0.1 J/m², and made an oxide's far too high.", "The surface stress is rough: in our test on one face of a metal, it went from 0.8 to 1.9 N/m with the mesh and the thickness.", "The moments are sizes, for each element's outermost atoms, however deep those lie. Each is within a sphere whose radius is about 0.4 of its atom's shortest bond, so a change in that bond at the face changes the value by that alone.", "The cut leaves half of one plane on each side, and a face that ends in a whole plane can have very different values.", "The cut breaks 16.8 Np–Au (3.33 to 3.36 Å), 16.8 Np–Si (3.22 to 3.25 Å), 8.4 Au–Au (3.04 Å) and 8.4 Au–Si (2.55 Å) bonds per nm², for the two new faces together.", "The slab is bare and stoichiometric. A learned potential (PET-OMat) chose its cut and starting positions, from which r²SCAN relaxed it. A reconstruction may have been missed, and no other thickness was tried.", "The values leave out spin–orbit coupling.", "The remaining notes are on the crystal's structure and ground state.", "A partly filled 5f shell has several states in r²SCAN, and a calculation can end in one that is up to 0.1 eV per atom above the lowest, with another gap and another ranking of the magnetic orders. In our tests, r²SCAN's volumes for metals with moments on uranium, plutonium or americium ran from 6% too small to 15% too large.", "The ground state's moments on neptunium are the spins alone, without the orbital moments that spin–orbit coupling brings. The real moments on neptunium, and their order, may be quite different, and in many such metals they vanish.", "DFT can miss strong correlation in the 5f bands of neptunium, so the real states at the Fermi level may be quite different.", "r²SCAN can give a metal moments that are too large, or that the real one lacks, and can choose the wrong order."], "caution": "Some of these results are doubtful; see the notes after them.", "structure": {"cell": {"a": 4.276, "c": 10.286}, "sites": [["Np", "2a", 0, 0, 0], ["Au", "4d", 0, 0.5, 0.25], ["Si", "4e", 0, 0, 0.3877]], "relaxed_in": "r²SCAN", "starting_structure": "a measured one from the Crystallography Open Database", "slab": {"atoms": 40, "thickness_A": 15.8, "surface_cell": {"a": 4.28, "b": 11.13, "gamma": 90.0}}}, "values": {"surface_energy_J_per_m2": 1.24, "work_function_eV": 3.23, "tensile_surface_stress_averaged_over_directions_N_per_m": 1.0, "outer_atoms_move_out_from_slab_middle_A": {"Np": -0.27}, "moment_within_spheres_of_topmost_atoms_μB": {"Np": 3.82}, "their_moment_within_spheres_in_the_crystal_μB": {"Np": 3.84}}, "ground_state": {"method": "r²SCAN", "program": "dft", "energy_above_hull_meV_per_atom": 0, "magnetic_order": "antiferromagnetic"}, "notes_on_the_results": {"notes": ["Relaxing moves Au atoms by up to 1.1 Å, so the values are of a face that has rearranged, and may no longer end as it was cut.", "The final run lies 0.05 J/m² above the end of the relaxation, so it may be in another state of its spins or orbitals, in which the atoms weren't relaxed.", "The final run leaves forces of up to 0.18 eV/Å, so the moves are rough.", "Another cut of this face gives 1.24 J/m², as the mean of its two sides.", "The remaining notes are on the crystal's structure and ground state.", "In its magnetic order, a distortion shifts atoms by up to 0.02 Å, which is averaged out in the structure that is given."]}, "run_times": {"this_property": ["The learned potential PET-OMat, first guess at the structure, which DFT may not use (10 atoms): 10 s on 4 vCPUs (AMD EPYC).", "The learned potential PET-OMat, screening and relaxations of candidate slabs, 3 runs (at most 96 atoms): from 44 s (1 face) to 2.3 min (12 faces) on 16 vCPUs, summing to 4.0 min.", "r²SCAN relaxation in a fixed cell, with its SCF unconverged (20 atoms, 45 k-points, spin-polarised, cell with vacuum): 7.0 min on 16 vCPUs (AMD EPYC).", "r²SCAN relaxation in a fixed cell (20 atoms, 45 k-points, spin-polarised, cell with vacuum, 5 steps): 22 min on 32 vCPUs (AMD EPYC).", "r²SCAN relaxation in a fixed cell, 3 runs (spin-polarised, cell with vacuum): from 11 min (20 atoms, 45 k-points, 5 steps) to 31 min (40 atoms, 36 k-points, 7 steps) on 16 vCPUs, summing to 56 min.", "r²SCAN single point, 5 runs (spin-polarised): from 8.0 min (10 atoms, 1,521 k-points) to 18 min (20 atoms, 91 k-points, cell with vacuum) on 32 vCPUs, summing to 75 min.", "r²SCAN single point, 3 runs (spin-polarised): from 7.2 min (20 atoms, 91 k-points, cell with vacuum) to 20 min (20 atoms, 585 k-points) on 16 vCPUs (AMD EPYC), summing to 36 min.", "r²SCAN single point, with its SCF unconverged (10 atoms, 1,183 k-points, spin-polarised): 9.4 min on 16 vCPUs (Intel Xeon).", "Together these used 81 vCPU-hours.", "These runs were for 4 cuts of its faces together."]}}